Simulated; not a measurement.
{"formula": "La2Hf2O7", "space_group": "Fd-3m", "property": "shifts of the vibrations at Γ with pressure", "method": {"name": "harmonic modes at Γ, from force constants by perturbation theory in r²SCAN, in cells with 2% less and more volume, with the shape and atoms relaxed", "program": "The DFT code, with our own scripts for the modes and their slopes", "known_error": "In our tests on 14 insulators without moments, half of 62 measured slopes, all under 10 cm⁻¹ per GPa, were met within 0.4, and nine in ten within 1.1."}, "notes": ["A Grüneisen parameter is −d ln ν/d ln V, and a slope is that times the frequency over the bulk modulus, both at zero pressure and 0 K.", "In our tests, two codes' Grüneisen parameters differed by up to 0.15 for lines above 170 cm⁻¹, and mostly by up to 0.4 for those from 90 to 150, and none under 90 was compared. For a line near 90 cm⁻¹ that pressure softens fast, they were −5.9 and −4.4.", "Polar modes are taken at their transverse frequencies.", "The values leave out spin–orbit coupling.", "The remaining notes are on the crystal's structure and ground state.", "The gap in r²SCAN is typically 20 to 30% too narrow, by our tests."], "caution": "The crystal's structure or ground state is in some doubt; see the notes after the results.", "structure": {"origin_choice": 2, "cell": {"a": 10.773}, "sites": [["La", "16c", 0, 0, 0], ["Hf", "16d", 0.5, 0.5, 0.5], ["O", "8a", 0.125, 0.125, 0.125], ["O", "48f", 0.42, 0.125, 0.125]], "relaxed_in": "r²SCAN", "starting_structure": "a calculated one from the Materials Project"}, "values": {"highest_mode_slope_cm-1_per_GPa": 4.9, "highest_mode_gruneisen_parameter": 1.15, "least_gruneisen_parameter_of_modes_from_50_cm-1": 0.75, "modes": [{"frequency_cm-1": 52, "symmetry": "T2u", "allowed_in": "neither Raman nor infrared", "gruneisen_parameter": 10.7, "slope_cm-1_per_GPa": 3.1, "kinetic_energy_and_motion": "La 98%"}, {"frequency_cm-1": 86, "symmetry": "T1u", "allowed_in": "infrared", "gruneisen_parameter": 2.8, "slope_cm-1_per_GPa": 1.4, "kinetic_energy_and_motion": "Hf 48%, La 47%"}, {"frequency_cm-1": 88, "symmetry": "Eu", "allowed_in": "neither Raman nor infrared", "gruneisen_parameter": 1.2, "slope_cm-1_per_GPa": 0.6, "kinetic_energy_and_motion": "La 65%, Hf 32%"}, {"frequency_cm-1": 105, "symmetry": "T2u", "allowed_in": "neither Raman nor infrared", "gruneisen_parameter": 1.8, "slope_cm-1_per_GPa": 1.1, "kinetic_energy_and_motion": "Hf 95%"}, {"frequency_cm-1": 132, "symmetry": "Eu", "allowed_in": "neither Raman nor infrared", "gruneisen_parameter": 3.8, "slope_cm-1_per_GPa": 2.8, "kinetic_energy_and_motion": "O 47%, Hf 27%, La 26%"}, {"frequency_cm-1": 134, "symmetry": "T1u", "allowed_in": "infrared", "gruneisen_parameter": 1.5, "slope_cm-1_per_GPa": 1.2, "kinetic_energy_and_motion": "La 84%"}, {"frequency_cm-1": 167, "symmetry": "T1u", "allowed_in": "infrared", "gruneisen_parameter": 1.6, "slope_cm-1_per_GPa": 1.6, "kinetic_energy_and_motion": "Hf 60%, O 29%"}, {"frequency_cm-1": 204, "symmetry": "A2u", "allowed_in": "neither Raman nor infrared", "gruneisen_parameter": 1.66, "slope_cm-1_per_GPa": 1.9, "kinetic_energy_and_motion": "Hf 93%"}, {"frequency_cm-1": 238, "symmetry": "T1u", "allowed_in": "infrared", "gruneisen_parameter": 1.13, "slope_cm-1_per_GPa": 1.5, "kinetic_energy_and_motion": "O 98%"}, {"frequency_cm-1": 246, "symmetry": "T1g", "allowed_in": "neither Raman nor infrared", "gruneisen_parameter": 1.37, "slope_cm-1_per_GPa": 1.9, "kinetic_energy_and_motion": "O 100%"}, {"frequency_cm-1": 264, "symmetry": "A2u", "allowed_in": "neither Raman nor infrared", "gruneisen_parameter": 1.19, "slope_cm-1_per_GPa": 1.8, "kinetic_energy_and_motion": "La 85%"}, {"frequency_cm-1": 277, "symmetry": "T2u", "allowed_in": "neither Raman nor infrared", "gruneisen_parameter": 1.44, "slope_cm-1_per_GPa": 2.3, "kinetic_energy_and_motion": "O 98%"}, {"frequency_cm-1": 289, "symmetry": "T1u", "allowed_in": "infrared", "gruneisen_parameter": 1.97, "slope_cm-1_per_GPa": 3.2, "kinetic_energy_and_motion": "O 55%, Hf 33%; stretches Hf–O"}, {"frequency_cm-1": 301, "symmetry": "T2g", "allowed_in": "Raman", "gruneisen_parameter": 1.68, "slope_cm-1_per_GPa": 2.9, "kinetic_energy_and_motion": "O 100%"}, {"frequency_cm-1": 315, "symmetry": "Eg", "allowed_in": "Raman", "gruneisen_parameter": 1.8, "slope_cm-1_per_GPa": 3.2, "kinetic_energy_and_motion": "O 100%"}, {"frequency_cm-1": 318, "symmetry": "Eu", "allowed_in": "neither Raman nor infrared", "gruneisen_parameter": 1.23, "slope_cm-1_per_GPa": 2.2, "kinetic_energy_and_motion": "O 50%, Hf 41%"}, {"frequency_cm-1": 354, "symmetry": "T1u", "allowed_in": "infrared", "gruneisen_parameter": 1.85, "slope_cm-1_per_GPa": 3.7, "kinetic_energy_and_motion": "O 92%"}, {"frequency_cm-1": 362, "symmetry": "A2u", "allowed_in": "neither Raman nor infrared", "gruneisen_parameter": 0.75, "slope_cm-1_per_GPa": 1.5, "kinetic_energy_and_motion": "O 87%"}, {"frequency_cm-1": 392, "symmetry": "T2g", "allowed_in": "Raman", "gruneisen_parameter": 1.31, "slope_cm-1_per_GPa": 2.9, "kinetic_energy_and_motion": "O 100%"}, {"frequency_cm-1": 491, "symmetry": "A1g", "allowed_in": "Raman", "gruneisen_parameter": 1.04, "slope_cm-1_per_GPa": 2.9, "kinetic_energy_and_motion": "O 100%"}, {"frequency_cm-1": 495, "symmetry": "T1u", "allowed_in": "infrared", "gruneisen_parameter": 1.62, "slope_cm-1_per_GPa": 4.6, "kinetic_energy_and_motion": "O 96%; stretches Hf–O"}, {"frequency_cm-1": 514, "symmetry": "T2g", "allowed_in": "Raman", "gruneisen_parameter": 1.12, "slope_cm-1_per_GPa": 3.3, "kinetic_energy_and_motion": "O 100%"}, {"frequency_cm-1": 563, "symmetry": "T2u", "allowed_in": "neither Raman nor infrared", "gruneisen_parameter": 1.68, "slope_cm-1_per_GPa": 5.4, "kinetic_energy_and_motion": "O 99%; stretches Hf–O"}, {"frequency_cm-1": 579, "symmetry": "T1g", "allowed_in": "neither Raman nor infrared", "gruneisen_parameter": 1.67, "slope_cm-1_per_GPa": 5.5, "kinetic_energy_and_motion": "O 100%; stretches Hf–O"}, {"frequency_cm-1": 756, "symmetry": "T2g", "allowed_in": "Raman", "gruneisen_parameter": 1.15, "slope_cm-1_per_GPa": 4.9, "kinetic_energy_and_motion": "O 100%; stretches Hf–O"}], "bulk_modulus_GPa": 176}, "ground_state": {"method": "r²SCAN", "program": "dft", "energy_above_hull_meV_per_atom": 0, "magnetic_order": "none"}, "notes_on_the_results": {"notes": ["A separate calculation of its harmonic spectrum, by frozen waves, found no imaginary mode at its own wavevectors.", "The remaining notes are on the crystal's structure and ground state.", "Learned potentials relaxed some other structures of this formula and put them higher, and DFT didn't calculate them, so one may still be lower."]}, "run_times": {"this_property": ["r²SCAN relaxation in a fixed cell, 3 runs (22 atoms, 5×5×5 k-mesh, 3 steps): 9 to 13 s each on 16 vCPUs (AMD EPYC), summing to 32 s.", "r²SCAN DFPT Γ-point phonons with their ground state, 3 runs (22 atoms, 3×3×3 k-mesh): 38 to 43 s each on 16 vCPUs (AMD EPYC), summing to 2.0 min.", "Together these used 41 vCPU-minutes."]}}